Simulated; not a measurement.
{"formula": "KCeP4O12", "space_group": "P2_1", "property": "effective masses", "method": {"name": "r²SCAN+U without spin–orbit coupling or phonons, as the bare bands' conductivity masses, averaged over each edge's carriers at 300 K", "program": "The DFT code and BoltzTraP2 26.3.1"}, "notes": ["A carrier's mass is the harmonic mean over directions.", "The distance to the next band is the least at one k-point, among the states within 0.1 eV of the edge.", "A density-of-states mass is that of one band with both spins which would hold as many carriers.", "The moments are held in their order, which a real crystal may have lost at 300 K. Another order, even of nearly the same energy, can halve or double a heavy mass.", "Values are capped at 50 mₑ. A heavier mass is only rough, and the interpolation's noise can make it far too light.", "These masses can depend strongly on the U, and with the same U two codes differed by a quarter in one of our tests. Real carriers in such a crystal may hop as small polarons, which are left out.", "Coordinates of k are in the reciprocal axes of the conventional cell.", "The remaining notes are on the crystal's structure and ground state.", "In our tests on UO₂, CeO₂ and CeF₃, the gap in r²SCAN+U was about 1 to 3 eV too narrow (against the measured gaps in Chen and Kaltsoyannis, J. Phys. Chem. C 126, 11426, 2022; Lukens et al., Chemical Science, 2023; and Itoh et al., Journal of Luminescence, 2009).", "r²SCAN+U can choose the wrong magnetic order, or give one to a crystal that really has none."], "caution": "Some of these results are doubtful; see the notes after them.", "values": {"electron_mass_mₑ": "over 50", "electron_masses_by_direction_mₑ": {"along b": "over 50", "at 7° from the normal to the bc plane": "over 50", "at 7° from c": "over 50"}, "electron_density_of_states_mass_mₑ": 30, "effective_density_of_conduction_states_at_300_K_per_cm3": 4.2e+21, "conduction_bottom_at": "zone-boundary point k = (0.5, 0, −0.5)", "distance_to_the_next_conduction_band_of_its_spin_eV": 0.0, "distance_to_the_conduction_bottom_of_the_other_spin_eV": 0.85, "hole_mass_mₑ": "over 50", "hole_masses_by_direction_mₑ": {"along b": "over 50", "at 6° from [101]": "over 50", "at 12° from [10−1]": "over 50"}, "hole_density_of_states_mass_mₑ": 25, "effective_density_of_valence_states_at_300_K_per_cm3": 3.2e+21, "valence_top_at": "zone-boundary point k = (0.5, 0, −0.5)", "distance_to_the_next_valence_band_of_its_spin_eV": 0.0, "distance_to_the_valence_top_of_the_other_spin_eV": 2.77}, "structure": {"cell": {"a": 7.316, "b": 8.547, "c": 8.06, "beta": 91.94}, "sites": [["K", "2a", 0.2304, 0.0027, 0.2797], ["Ce", "2a", 0.2658, 0.6853, 0.7592], ["P", "2a", 0.0665, 0.0628, 0.8984], ["P", "2a", 0.1216, 0.4316, 0.3978], ["P", "2a", 0.3981, 0.2618, 0.8934], ["P", "2a", 0.4993, 0.0374, 0.6193], ["O", "2a", 0.0384, 0.2786, 0.3503], ["O", "2a", 0.0437, 0.5662, 0.2758], ["O", "2a", 0.0625, 0.5959, 0.9666], ["O", "2a", 0.1086, 0.4888, 0.5711], ["O", "2a", 0.1843, 0.9225, 0.925], ["O", "2a", 0.1877, 0.2155, 0.8676], ["O", "2a", 0.3309, 0.9394, 0.6115], ["O", "2a", 0.3306, 0.424, 0.3467], ["O", "2a", 0.4189, 0.4203, 0.8208], ["O", "2a", 0.4584, 0.2324, 0.0694], ["O", "2a", 0.4691, 0.6397, 0.5269], ["O", "2a", 0.4901, 0.638, 0.2139]], "relaxed_in": "r²SCAN+U (U = 1 eV on Ce)", "starting_structure": "a calculated one from the Materials Project"}, "ground_state": {"method": "r²SCAN+U", "program": "dft", "energy_above_hull_meV_per_atom": 0, "magnetic_order": "ferromagnetic", "kind_of_order_is_decided_in_this_method": false}, "notes_on_the_results": {"notes": ["Electrons, whose edge lies at the zone-boundary point k = (0.5, 0, −0.5): 370 mₑ along b, 720 at 7° from the normal to the bc plane and 1200 at 7° from c, with a harmonic mean of 610. Their density-of-states mass, that of one band with both spins which would hold as many carriers as all their valleys do, is 30.4 mₑ. At the edge's own wavevector, the next band of its spin lies 0.02 eV higher. Among the states within 0.1 eV of the edge, that vertical distance falls to zero. The other spin's edge lies about 0.85 eV higher.", "Holes, whose edge lies at the zone-boundary point k = (0.5, 0, −0.5): 1200 mₑ along b, 4400 at 6° from [101] and 28000 at 12° from [10−1], with a harmonic mean of 2800. Their density-of-states mass, that of one band with both spins which would hold as many carriers as all their valleys do, is 25.4 mₑ. At the edge's own wavevector, the next band of its spin lies 0.01 eV lower. Among the states within 0.1 eV of the edge, that vertical distance falls to zero. The other spin's edge lies about 2.77 eV lower.", "The gap of these bands, 2.09 eV, is well under HSE06's, 4.87, so their edges may be other states than the real ones, or have other shapes.", "The conduction band may be cerium's 4f, which r²SCAN misplaces.", "A check of the slopes at some points suggests that the interpolation makes the holes about 10% too light.", "The remaining notes are on the crystal's structure and ground state.", "The magnetic order is undecided, since the lowest states are too close to rank with confidence."], "on_the_method": {"known_error": "We have no test on magnets or on bands as narrow as its electrons' and holes', whose masses depend strongly on the functional and the U, and whose real carriers often hop as small polarons."}}, "run_times": {"this_property": ["r²SCAN+U single point with band energies, 5 runs (36 atoms, 90 k-points, spin-polarised): from 3.1 min (bands at 1 k-point) to 9.2 min (bands at 320 k-points) on 16 vCPUs (AMD EPYC), summing to 28 min.", "BoltzTraP2, band interpolation and Boltzmann transport (36 atoms, 8 bands, 40 irreducible k-points): 3 s on 4 vCPUs (AMD EPYC).", "Together these used 7.5 vCPU-hours."]}}